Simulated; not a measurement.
{"formula": "CuWO4", "space_group": "P-1", "property": "the elastic constants, and the bulk, shear and Young's moduli", "method": {"name": "small strains, starting from the crystal as relaxed in PBEsol", "program": "our DFT code", "run_in": "PBEsol", "as_run": ["Our DFT code strained the relaxed crystal, in PBEsol."], "by_quantity": ["bulk modulus: PBEsol, Hill's mean"], "in_general": "The cell is strained slightly along each independent direction, its atoms are relaxed, and the elastic constants are read from the stresses, in the ground state's own method and magnetic order. The moduli are Hill's means for a dense polycrystal at 0 K. They say how a perfect crystal gives at first, and nothing of when it yields or breaks. Our DFT code, VASP or ABINIT gives the forces and stresses, and our own scripts fit the constants to them. Outside our DFT code they also relax the atoms, and they correct VASP's stress for its cutoff."}, "notes": ["Our DFT code strained the relaxed crystal, in PBEsol."], "caution": "Some of these results are doubtful; see the notes after them.", "structure": {"cell": {"a": 4.704, "b": 4.87, "c": 5.891, "alpha": 87.3, "beta": 81.73, "gamma": 86.63}, "sites": [["Cu", "2i", 0.0068, 0.2516, 0.3452], ["W", "2i", 0.481, 0.2541, 0.8298], ["O", "2i", 0.2307, 0.9054, 0.3808], ["O", "2i", 0.2501, 0.4316, 0.6508], ["O", "2i", 0.2826, 0.9472, 0.9137], ["O", "2i", 0.286, 0.4287, 0.1214]], "relaxed_in": "PBEsol", "starting_structure": "a measured one from the Crystallography Open Database"}, "values": {"bulk_modulus_in_GPa": 104, "shear_modulus_in_GPa": 52, "Young's_modulus_in_GPa": 134}, "notes_on_the_results": {"notes": ["Elastic constants in GPa (atoms relaxed under strains of about 1%, x along a and y in the plane of a and b): C₁₁ = 172, C₁₂ = 107, C₁₃ = 100, C₂₂ = 289, C₂₃ = 108, C₃₃ = 185, C₄₄ = 72.1, C₅₅ = 54.1, C₆₆ = 72.9, C₁₄ = −9.4, C₁₅ = −53.5, C₁₆ = −40.3, C₂₄ = −25.9, C₂₅ = −20.7, C₂₆ = −60.5, C₃₄ = −30.7, C₃₅ = −52.8, C₃₆ = −13.6, C₄₅ = 4.9, C₄₆ = −0.3, C₅₆ = −5.4.", "A polycrystal, by Hill's mean: bulk modulus 104 GPa, shear modulus 52.0 GPa, Young's modulus 134 GPa, Poisson's ratio 0.29. The crystal is so anisotropic that the mean is only a rough guide, since Reuss's and Voigt's bounds put the bulk modulus between 66.6 and 142 GPa and the shear modulus between 42.2 and 61.8 GPa."]}, "run_times": {"this_calculation": ["Our DFT code, PBEsol relaxation in a fixed cell for the elastic constants, 13 runs (24 atoms, 210 k-points, spin-polarised): from 41 s (5 steps) to 2.9 min (6 steps) on 16 vCPUs, summing to 15 min."]}}